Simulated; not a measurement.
{"formula": "ZnV2O4", "space_group": "I4_1/a", "property": "core-level binding energy in X-ray photoemission", "of": {"line": "Zn 2p3/2"}, "method": {"name": "r²SCAN+U (U = 1 eV on V) without the valence electrons' spin–orbit coupling, with a core electron taken out of one atom in a supercell of 56 atoms, and the valence electrons relaxed (ΔSCF)", "program": "dft", "known_error": "We have set no line with a U against a measurement. Without one, r²SCAN's own energies in crystals with a gap were usually too high, by up to 1.3 eV for a 1s line and 3.8 for others."}, "notes": ["The spins were started in the crystal's antiferromagnetic order.", "Counted from the valence band's top, an energy tells as much of that top as of the atom's charge, and a spectrum that is counted from the Fermi level would lie higher.", "The energies are the calculation's own, with no measured line to set their scale. In the supercell, the DFT code's search for a lower state of the electrons was off. Satellites, vibrations and surfaces are left out.", "The remaining notes are on the crystal's structure and ground state.", "In our tests on oxides, the gap in r²SCAN with a U missed measured ones by 0.5 eV on average, and was about as often too wide as too narrow.", "r²SCAN+U can choose the wrong magnetic order, or give one to a crystal that really has none.", "With a U, an order of the d orbitals can distort a crystal far more than it really does."], "values": {"binding_energy_from_the_valence_band_top_eV": 1023.76, "counted_from": "the valence band's top"}, "structure": {"origin_choice": 2, "cell": {"a": 5.976, "c": 8.332}, "sites": [["Zn", "4a", 0, 0.25, 0.125], ["V", "8d", 0, 0, 0.5], ["O", "16f", 0.0077, 0.0194, 0.7397]], "relaxed_in": "r²SCAN+U (U = 1 eV on V)", "starting_structure": "a measured one from the Crystallography Open Database"}, "ground_state": {"method": "r²SCAN+U", "program": "dft", "energy_above_hull_meV_per_atom": 0, "magnetic_order": "antiferromagnetic"}, "notes_on_the_results": {"notes": ["The same calculation in plain r²SCAN gives 1024.23 eV.", "The hole leaves the supercell charged. The DFT code adds 0.42 eV for its periodic images, with the electrons' permittivity of 5.7 to 6.4 that it gives in PBEsol+U.", "The remaining notes are on the crystal's structure and ground state.", "The crystal's relaxation began in space group Fd-3m with 14 atoms in the primitive cell, and didn't keep that symmetry."]}, "run_times": {"this_property": ["r²SCAN+U single point (28 atoms, 32 k-points, spin-polarised): 20 s on 4 vCPUs (AMD EPYC).", "PBEsol+U DFPT permittivity and Born charges with their ground state (28 atoms, 64 k-points, 64-point k-mesh for the field's response in a reduced basis, spin-polarised): 6.6 min on 16 vCPUs (AMD EPYC).", "pydefect, image-charge correction: 1 s on 4 vCPUs (Intel Xeon).", "r²SCAN+U ΔSCF core-level binding energy from a ground state and a core-hole run (56 atoms, 16 k-points, spin-polarised): 3.1 min on 16 vCPUs (AMD EPYC).", "r²SCAN single point (28 atoms, 32 k-points, spin-polarised): 43 s on 4 vCPUs (AMD EPYC).", "r²SCAN ΔSCF core-level binding energy from a ground state and a core-hole run (56 atoms, 16 k-points, spin-polarised): 3.9 min on 16 vCPUs (AMD EPYC).", "Together these used 3.7 vCPU-hours."]}}